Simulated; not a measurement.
{"formula": "Sr2HgBi2", "space_group": "Cmc2_1", "property": "electric field gradients and quadrupole couplings", "method": {"name": "r²SCAN+rVV10", "program": "dft", "known_error": "These runs use's own PAW data, which differ from the ground state's."}, "notes": ["Spin–orbit coupling is left out, which can move the gradients at and beside Hg and Bi. In our tests it moved some heavy elements' by next to nothing, and Bi's in Bi₂Se₃ by over half.", "We haven't compared a gradient at Hg with measurement, so the known error doesn't cover it."], "caution": "Some of these results are doubtful; see the notes after them.", "structure": {"cell": {"a": 4.871, "b": 18.165, "c": 7.813}, "sites": [["Sr", "4a", 0, 0.0197, 0], ["Sr", "4a", 0, 0.2038, 0.3303], ["Hg", "4a", 0, 0.4089, 0.1667], ["Bi", "4a", 0, 0.1728, 0.77], ["Bi", "4a", 0, 0.4273, 0.7773]], "relaxed_in": "r²SCAN+rVV10", "starting_structure": "a calculated one, made by putting other elements into a structure from the Materials Project or the Crystallography Open Database and relaxing it with the learned potential PET-OMat"}, "values": {"sites": {"Sr1": {"Vzz_1e21_V_per_m2": 1.41, "asymmetry": 0.28, "isotope": "87Sr", "quadrupole_coupling_size_MHz": 10.4, "highest_NQR_line_MHz": 1.72}, "Sr2": {"Vzz_1e21_V_per_m2": 2.16, "asymmetry": 0.14, "isotope": "87Sr", "quadrupole_coupling_size_MHz": 15.9, "highest_NQR_line_MHz": 2.65}, "Hg": {"Vzz_1e21_V_per_m2": 7.48, "asymmetry": 0.61, "isotope": "201Hg", "quadrupole_coupling_size_MHz": 70.0, "highest_NQR_line_MHz": 37.1}, "Bi1": {"Vzz_1e21_V_per_m2": -54.9, "asymmetry": 0.4, "Vzz_axis": "at 86° to its shortest bond (to Hg)", "isotope": "209Bi", "quadrupole_coupling_size_MHz": 560, "highest_NQR_line_MHz": 92.2}, "Bi2": {"Vzz_1e21_V_per_m2": -51.1, "asymmetry": 0.73, "Vzz_axis": "along a", "isotope": "209Bi", "quadrupole_coupling_size_MHz": 521, "highest_NQR_line_MHz": 83.0}}}, "ground_state": {"method": "r²SCAN+rVV10", "program": "dft", "energy_above_hull_meV_per_atom": 11, "magnetic_order": "none"}, "notes_on_the_results": {"notes": ["The gradients are for atoms at rest. Vzz is the tensor's principal value of largest size. A coupling is the size of eQVzz/h, for the isotope's tabulated quadrupole moment Q (Stone, IAEA, INDC(NDS)-0833, 2021, and for Bi arXiv:2503.19488). A site's number counts its element's sites in the structure's order.", "By Löwdin's projections in the DFT code, Bi1's p orbital along the axis of Vzz holds 1.46 electrons, and the two across it 1.29 each on average; Bi2's p orbital along the axis of Vzz holds 1.40 electrons, and the two across it 1.28 each on average. These counts move charge from anions to cations, so they compare only between sites with like neighbours, and to about 0.03 electron. In our tests an imbalance of under 0.2 electron followed the gradient poorly.", "At Sr1, Sr2 and Hg, a coarser mesh of k-points may change the gradient by up to a quarter, or by 0.04 × 10²¹ V/m² where it is small.", "The remaining notes are on the crystal's structure and ground state.", "The ground state's bands, in r²SCAN+rVV10, touch or overlap only slightly, and that functional can close a real gap.", "Spin–orbit coupling takes the ground state's density of states at the Fermi level from 0.00 to 0.03 per eV per atom."]}, "run_times": {"this_property": ["r²SCAN+rVV10 single point with electric field gradients (10 atoms, 1,344 k-points): 43 s on 16 vCPUs (Intel Xeon).", "r²SCAN+rVV10 single point with electric field gradients on a coarser k-mesh as a check (10 atoms, 600 k-points): 3.3 min on 4 vCPUs (Intel Xeon).", "r²SCAN+rVV10 single point (10 atoms, 320 k-points): 33 s on 16 vCPUs (Intel Xeon).", "Together these used 33 vCPU-minutes."]}}